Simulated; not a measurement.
{"formula": "C6H6Au2N4Sn", "space_group": "C2/c", "property": "band gap under pressure", "method": {"name": "r²SCAN+rVV10, from cells of slightly less and more volume with the shape and atoms relaxed, at 0 K", "program": "dft", "known_error": "In our tests of r²SCAN on nine mostly stiff crystals without moments, the gap's dE/d ln V was on average 1.0 eV from the measured one and its dE/dP 7 meV per GPa, though a soft crystal's error per GPa can be many times that."}, "notes": ["The slopes leave out spin–orbit coupling, which can change them.", "The remaining notes are on the crystal's structure and ground state.", "The gap in r²SCAN+rVV10 is typically 20 to 30% too narrow, by our tests.", "With spin–orbit coupling a gap in r²SCAN+rVV10 is usually too narrow, so it needn't be nearer the real one than the gap without."], "caution": "Some of these results are doubtful; see the notes after them.", "structure": {"cell": {"a": 18.242, "b": 10.605, "c": 6.318, "beta": 109.47}, "sites": [["Au", "4a", 0, 0, 0], ["Au", "4e", 0, 0.2672, 0.25], ["Sn", "4c", 0.25, 0.25, 0], ["C", "8f", 0.099, 0.2727, 0.5014], ["C", "8f", 0.1055, 0.0674, 0.0537], ["C", "8f", 0.196, 0.3946, 0.1241], ["N", "8f", 0.1573, 0.2749, 0.6496], ["N", "8f", 0.1665, 0.1104, 0.0819], ["H", "8f", 0.1341, 0.3943, 1.0282], ["H", "8f", 0.2053, 0.3746, 0.3], ["H", "8f", 0.222, 0.4847, 0.1074]], "relaxed_in": "r²SCAN+rVV10", "starting_structure": "a measured one from the Crystallography Open Database"}, "values": {"gap_slope_with_pressure_meV_per_GPa": null, "gap_slope_with_log_volume_eV": null, "least_direct_gap_slope_with_log_volume_eV": null, "hydrostatic_bulk_modulus_GPa": null}, "ground_state": {"method": "r²SCAN+rVV10", "program": "dft", "energy_above_hull_meV_per_atom": 332, "band_gap_eV": 2.21, "band_gap_with_spin_orbit_eV": 2.05, "magnetic_order": "none"}, "notes_on_the_results": {"notes": ["Under pressure the cell's shape doesn't follow smoothly, so the numbers that follow may be far off, and don't count as results. With 2% less and more volume (steps of 0.02 in ln V), and the shape and atoms relaxed, the pressure changes by +0.23 and −0.20 GPa, which is a bulk modulus of 10.7 GPa. Each 1% of volume changes a by 0.13%, b by 0.53% and c by 0.52%, and the angles too. The r²SCAN+rVV10 gap changes by −114 meV when squeezed and by +109 meV when stretched, so dE/d ln V is 5.58 eV and dE/dP is −520.3 meV per GPa. The least direct gap changes by −115 meV when squeezed and by +110 meV when stretched, so its dE/d ln V is 5.62 eV and its dE/dP is −523.8 meV per GPa.", "The remaining notes are on the crystal's structure and ground state.", "Its volume ends 7% smaller than in the measured structure from which it began."]}, "run_times": {"this_property": ["r²SCAN+rVV10 relaxation in a fixed cell, 9 runs (38 atoms, 72 k-points): from 15 s (1 step) to 1.8 min (7 steps) on 16 vCPUs, summing to 7.5 min.", "r²SCAN+rVV10 single point with band energies, 3 runs (38 atoms, 24 k-points, bands at 43 k-points): 13 to 17 s each on 16 vCPUs (AMD EPYC), summing to 46 s.", "Together these used 2.2 vCPU-hours."]}}